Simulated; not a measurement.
{"formula": "C10H11Cl4CuN3", "space_group": "P-1", "property": "Bader charges", "method": {"name": "r²SCAN+rVV10, with Bader's analysis of the density", "program": "our DFT code", "known_error": "In our tests on over 100 crystals, our DFT code's and VASP's mean charges of an element differed by 0.01 e in the median, and by about 0.3 e at most, in perchlorates, where our DFT code's match a calculation with all the electrons."}, "notes": ["Sites are numbered by element in the order of the structure's list, and are given only where an element's atoms differ by 0.05 e or more.", "A Bader charge is not an oxidation state: in a salt it's usually smaller, and in an alloy it also counts how the atoms share the space.", "Our own script averages the atoms' charges, and gives any maximum of the density on a bond between two like atoms of a non-metal or metalloid to those atoms.", "The remaining notes are on the crystal's structure and ground state.", "r²SCAN binds monovalent Cu in halides too weakly against divalent Cu and the metal, by 0.3 to 0.5 eV for each Cu atom in our tests against measurement. So it makes the real CuCl, CuBr and CuI unstable, and halides with less Cu too stable.", "Without a U, the gap in r²SCAN+rVV10 of a compound with moments on an open d shell can be several times too narrow.", "r²SCAN+rVV10 can choose the wrong magnetic order, or give one to a crystal that really has none."], "caution": "The crystal's structure or ground state is in some doubt; see the notes after the results.", "structure": {"cell": {"a": 7.236, "b": 8.887, "c": 11.811, "alpha": 109.39, "beta": 95.25, "gamma": 107.03}, "sites": [["Cu", "2i", 0.196, 0.0073, 0.2679], ["C", "2i", 0.0869, 0.5868, 0.7813], ["C", "2i", 0.1127, 0.7507, 0.8548], ["C", "2i", 0.135, 0.5558, 0.6657], ["C", "2i", 0.2108, 0.6881, 0.6278], ["C", "2i", 0.2351, 0.853, 0.7053], ["C", "2i", 0.3741, 0.5053, 0.1447], ["C", "2i", 0.3802, 0.6159, 0.0833], ["C", "2i", 0.4063, 0.1525, 0.7394], ["C", "2i", 0.4772, 0.5705, 0.2635], ["C", "2i", 0.4896, 0.7864, 0.1399], ["N", "2i", 0.1826, 0.878, 0.8149], ["N", "2i", 0.3016, 0.9863, 0.6687], ["N", "2i", 0.4152, 0.2626, 0.6825], ["H", "2i", 0.0284, 0.4834, 0.8117], ["H", "2i", 0.0781, 0.7884, 0.9451], ["H", "2i", 0.1144, 0.4271, 0.6056], ["H", "2i", 0.1835, 0.9963, 0.8677], ["H", "2i", 0.2554, 0.6683, 0.5405], ["H", "2i", 0.2793, 0.9528, 0.5743], ["H", "2i", 0.2908, 0.3711, 0.1015], ["H", "2i", 0.2966, 0.567, -0.01], ["H", "2i", 0.3445, 0.2205, 0.5918], ["H", "2i", 0.4768, 0.4957, 0.3197], ["H", "2i", 0.5108, 0.1268, 0.9061], ["Cl", "2i", 0.0544, 0.2122, 0.8731], ["Cl", "2i", 0.2055, 0.858, 0.3886], ["Cl", "2i", 0.2828, 0.2634, 0.4214], ["Cl", "2i", 0.3251, 0.1076, 0.1307]], "relaxed_in": "r²SCAN+rVV10", "starting_structure": "a measured one from the Crystallography Open Database"}, "values": {"mean_charges_e": {"Cu": 0.97, "C": 0.31, "N": -1.35, "H": 0.23, "Cl": -0.64}, "charges_of_unlike_sites_e": {"C1": 0.03, "C2": 0.44, "C3": -0.01, "C4": 0.05, "C5": 1.04, "C6": 0.04, "C7": 0.0, "C8": 1.03, "C9": 0.44, "C10": 0.03, "H1": 0.12, "H2": 0.18, "H3": 0.12, "H4": 0.5, "H5": 0.12, "H6": 0.51, "H7": 0.14, "H8": 0.1, "H9": 0.51, "H10": 0.16, "H11": 0.13}, "mean_basin_volumes_Å3": {"Cu": 12.8, "C": 10.1, "N": 13.1, "H": 4.8, "Cl": 31.9}}, "ground_state": {"method": "r²SCAN+rVV10", "program": "our DFT code", "energy_above_hull_meV_per_atom": 213, "magnetic_order": "antiferromagnetic", "kind_of_order_is_decided_in_this_method": false}, "notes_on_the_results": {"notes": ["The remaining notes are on the crystal's structure and ground state.", "Its volume ends 6% smaller and its cell's a ends 7% shorter than in the measured structure from which it began. The calculation leaves out thermal and zero-point expansion.", "The magnetic order is undecided, since the lowest states are too close to rank with confidence.", "The gap depends on the order: in r²SCAN+rVV10 and on the same k-points, another state, with a net moment of 1.0 μB per formula unit, has a gap that is 0.08 eV narrower."]}, "run_times": {"this_property": ["Our DFT code, r²SCAN+rVV10 single point with Bader charges (58 atoms, 60 k-points, spin-polarised): 3.5 min on 16 vCPUs (Intel Xeon)."]}}